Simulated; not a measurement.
{"material": "Sr₀.₅Pb₀.₅SnO₃/Ba₀.₅Ca₀.₅SnO₃ on Sr₀.₅Pb₀.₅SnO₃(001)", "family": "junctions of perovskite oxides", "design": {"substrate": "Sr0.5Pb0.5SnO3", "face": "001", "first": "Sr0.5Pb0.5SnO3", "second": "Ba0.5Ca0.5SnO3"}, "junction": "Sr₀.₅Pb₀.₅SnO₃/Ba₀.₅Ca₀.₅SnO₃ on Sr₀.₅Pb₀.₅SnO₃(001)", "structure": "perovskite", "substrate": "Sr₀.₅Pb₀.₅SnO₃", "face": "(001)", "method": {"program": "dft", "version": "0.2.0 for most permittivities and relaxations of superlattices", "settings": "PAW at 520 eV. Each layer is relaxed in r²SCAN as a strained bulk crystal. Its band edges are those of a dielectric-dependent hybrid, which is PBE0 with its share of exact exchange set once to the inverse of the layer's electronic permittivity in r²SCAN. r²SCAN adds the shifts from a finer k-mesh and from spin–orbit coupling. The potentials at the atoms of an r²SCAN superlattice line up the two layers, whose middles are held while the interfaces relax, and the barriers are the mean of its two interfaces'."}, "check_against_measurements": {"summary": "The barrier for holes was compared with five measured junctions (Schafranek et al., 2011; Treske et al., 2015; Baniecki et al., 2017; Kim et al., 2019; Hoffmann et al., 2026), which are too few for a verdict. Two of the five are photoemission values that their authors think 0.3 and 0.4 eV too small, and two more junctions were left out since laboratories disagree. Its mean error was 0.58 eV in a value, more than the measured values' mean size of 0.34 eV, and 0.43 eV in a change between two junctions, which beats predicting no change (0.73 eV) only through one of the five. Two barriers calculated as 1.1 eV were measured as 0.16 and 0.30 eV, and one calculated as −0.54 eV as 0.15 eV. HSE06, which hadn't been chosen beforehand, did better on the same five, with 0.37 eV in a value and 0.16 eV in a change. The barrier for electrons did worse than predicting no change, with a mean error of 1.2 eV on six junctions, whose values were derived from valence offsets and gaps, or from tunnelling fits that their authors call underestimates (Kim et al., 2017 and 2019; Cho et al., 2021). Alloys and the gaps are unchecked.", "properties": {"barrier for holes": {"bar": "missed, with too few cases, an error in a change of 0.43 eV, against a bar of 0.35 and 0.73 for predicting no change, and an error in a value of 0.58 eV, against a bar of 0.17", "least_change_taken_as_resolved": "0.75 eV"}}, "failed": {"barrier for electrons": "an error in a change of 0.83 eV, against a bar of 0.13 and 0.27 for predicting no change"}}, "warnings": "An alloy is one small ordered cell, the interfaces are undoped, and the atoms don't vibrate. Whether a layer could be grown, or would relax its strain, separate or take another structure, is untested. Each bulk layer keeps a centre of inversion, so a ferroelectric is calculated unpolarised. The superlattice's free planes can polarise. In five junctions with a titanate, barring their moves in the plane changed the r²SCAN line-up by up to 0.05 eV. Relaxed in the DFT code's r²SCAN, eleven alloys' lattice constants lay from 0.1% below to 0.8% above the interpolated ones, so an alloy's strains can be out by that much. Two B cations in equal amounts are in rock-salt order, whose gap may be far from a random alloy's. The layers share an AO plane at one interface and a BO₂ plane at the other, and the barriers are the mean of the two. Those planes leave no charge even where the cations' valences differ, so any electron gas is left out.", "definitions": "The barrier for electrons is the second layer's conduction edge less the first's, and that for holes is the first's valence edge less the second's. Of the four methods, the last is the result, and the only one that the check against measurements speaks of. The substrate only sets the lattice in the plane. Strain is positive under tension, against a lattice that in an alloy is interpolated linearly between calculated ones.", "barriers_from_the_first_layer_into_the_second_eV": {"r²SCAN": {"electrons": -0.582, "holes": 0.759}, "HSE06": {"electrons": -0.599, "holes": 0.995}, "dielectric-dependent hybrid": {"electrons": -0.521, "holes": 1.156}, "that hybrid with spin–orbit coupling": {"electrons": -0.505, "holes": 1.158}}, "calculated_alignment": "staggered (type II)", "layers": [{"material": "Sr₀.₅Pb₀.₅SnO₃", "is_an_ordered_model_of_an_alloy": true, "strains_along_the_cell_vectors_in_the_plane_percent": [0.0, 0.0], "principal_strains_in_the_plane_percent": [-0.0, -0.0], "strain_along_the_growth_percent": -0.04, "mean_bonds_A": {"Sn–O": 2.064}, "mean_B_O_B_angles_degrees": {"in the plane": 159.1, "across the plane": 158.7}, "electronic_permittivity_r2scan": 4.73, "share_of_exact_exchange": 0.211, "orbitals_of_the_edges_r2scan": {"valence": {"O 2p": 0.749, "Sn 5p": 0.009, "Pb 6s": 0.234}, "conduction": {"O 2s": 0.147, "O 2p": 0.262, "Sn 5s": 0.53, "Sr 5s": 0.016, "Pb 6s": 0.041}}, "gap_eV": {"r²SCAN": 2.227, "HSE06": 2.91, "dielectric-dependent hybrid": 3.304, "that hybrid with spin–orbit coupling": 3.29}, "structure_before_relaxing_A": {"symbols": ["O", "O", "O", "O", "O", "O", "O", "O", "O", "O", "O", "O", "Sn", "Sn", "Sn", "Sn", "Sr", "Pb", "Sr", "Pb"], "cell": [[5.741, 0.0, 0.0], [0.0, 5.741, 0.0], [0.0, 0.0, 8.119]], "positions": [[1.291725, 1.578775, -0.202975], [4.162225, 1.291725, 0.202975], [1.578775, 4.449275, -0.202975], [4.449275, 4.162225, 0.202975], [0.28705, 0.0, 2.02975], [2.58345, 2.8705, 2.02975], [1.291725, 1.578775, 4.262475], [4.162225, 1.291725, 3.856525], [1.578775, 4.449275, 4.262475], [4.449275, 4.162225, 3.856525], [-0.28705, 0.0, 6.08925], [3.15755, 2.8705, 6.08925], [0.0, 0.0, 0.0], [2.8705, 2.8705, 0.0], [0.0, 0.0, 4.0595], [2.8705, 2.8705, 4.0595], [2.8705, 0.0, 2.02975], [0.0, 2.8705, 2.02975], [2.8705, 0.0, 6.08925], [0.0, 2.8705, 6.08925]]}, "structure_after_relaxing_A": {"symbols": ["O", "O", "O", "O", "O", "O", "O", "O", "O", "O", "O", "O", "Sn", "Sn", "Sn", "Sn", "Sr", "Pb", "Sr", "Pb"], "cell": [[5.741, 0.0, 0.0], [0.0, 5.741, 0.0], [0.0, 0.0, 8.115604]], "positions": [[1.287262, 1.582371, 7.800512], [4.112065, 1.24575, 0.253524], [1.628935, 4.49525, 7.86208], [4.453738, 4.158629, 0.315092], [0.378753, 0.066716, 2.028901], [2.495457, 2.912011, 2.028901], [1.287262, 1.582371, 4.372894], [4.112065, 1.24575, 3.804278], [1.628935, 4.49525, 4.311326], [4.453738, 4.158629, 3.74271], [5.362247, -0.066716, 6.086703], [3.245543, 2.828989, 6.086703], [0.0, 0.0, -0.0], [2.8705, 2.8705, -0.0], [0.0, 0.0, 4.057802], [2.8705, 2.8705, 4.057802], [2.8963, -0.130599, 2.028901], [-0.04305, 2.775096, 2.028901], [2.8447, 0.130599, 6.086703], [0.04305, 2.965904, 6.086703]]}}, {"material": "Ba₀.₅Ca₀.₅SnO₃", "is_an_ordered_model_of_an_alloy": true, "strains_along_the_cell_vectors_in_the_plane_percent": [0.42, 0.42], "principal_strains_in_the_plane_percent": [0.42, 0.42], "strain_along_the_growth_percent": 0.45, "mean_bonds_A": {"Sn–O": 2.068}, "mean_B_O_B_angles_degrees": {"in the plane": 159.9, "across the plane": 156.9}, "electronic_permittivity_r2scan": 4.16, "share_of_exact_exchange": 0.241, "orbitals_of_the_edges_r2scan": {"valence": {"O 2p": 0.986, "Ba 5p": 0.011}, "conduction": {"O 2s": 0.233, "O 2p": 0.201, "Sn 5s": 0.473, "Ba 5s": 0.005, "Ba 6s": 0.047, "Ca 4s": 0.038}}, "gap_eV": {"r²SCAN": 2.404, "HSE06": 3.306, "dielectric-dependent hybrid": 3.939, "that hybrid with spin–orbit coupling": 3.942}, "structure_before_relaxing_A": {"symbols": ["O", "O", "O", "O", "O", "O", "O", "O", "O", "O", "O", "O", "Sn", "Sn", "Sn", "Sn", "Ba", "Ca", "Ba", "Ca"], "cell": [[5.741, 0.0, 0.0], [0.0, 5.741, 0.0], [0.0, 0.0, 8.065701]], "positions": [[1.291725, 1.578775, -0.201619], [4.162225, 1.291725, 0.201619], [1.578775, 4.449275, -0.201619], [4.449275, 4.162225, 0.201619], [0.287083, 0.0, 2.016425], [2.583417, 2.8705, 2.016425], [1.291725, 1.578775, 4.23447], [4.162225, 1.291725, 3.831231], [1.578775, 4.449275, 4.23447], [4.449275, 4.162225, 3.831231], [-0.287083, 0.0, 6.049276], [3.157583, 2.8705, 6.049276], [0.0, 0.0, 0.0], [2.8705, 2.8705, 0.0], [0.0, 0.0, 4.032851], [2.8705, 2.8705, 4.032851], [2.8705, 0.0, 2.016425], [0.0, 2.8705, 2.016425], [2.8705, 0.0, 6.049276], [0.0, 2.8705, 6.049276]]}, "structure_after_relaxing_A": {"symbols": ["O", "O", "O", "O", "O", "O", "O", "O", "O", "O", "O", "O", "Sn", "Sn", "Sn", "Sn", "Ba", "Ca", "Ba", "Ca"], "cell": [[5.741, 0.0, 0.0], [0.0, 5.741, 0.0], [0.0, 0.0, 8.122768]], "positions": [[1.201888, 1.668596, 7.754442], [4.144784, 1.274314, -0.000863], [1.596216, 4.466686, 8.123631], [4.539112, 4.072404, 0.368326], [0.176606, 0.375117, 2.030692], [2.49627, 2.6928, 2.030692], [1.201888, 1.668596, 4.42971], [4.144784, 1.274314, 4.062247], [1.596216, 4.466686, 4.060521], [4.539112, 4.072404, 3.693058], [5.564394, -0.375117, 6.092076], [3.24473, 3.0482, 6.092076], [-0.0, 0.0, 0.0], [2.8705, 2.8705, 0.0], [-0.0, 0.0, 4.061384], [2.8705, 2.8705, 4.061384], [2.925524, -0.054735, 2.030692], [0.084283, 2.787007, 2.030692], [2.815476, 0.054735, 6.092076], [-0.084283, 2.953993, 6.092076]]}}], "superlattice": {"thicknesses_A": {"Ba₀.₅Ca₀.₅SnO₃": 22.3, "Sr₀.₅Pb₀.₅SnO₃": 26.4}, "atoms_held": [1, 3, 6, 8, 11, 14, 17, 20, 23, 26, 29, 31, 34, 36, 39, 42, 45, 48, 51, 53, 56, 59, 63, 66, 70, 73, 76, 79, 82, 85, 89, 92, 95, 98, 102, 105, 108, 111, 115, 118], "structure_before_relaxing_A": {"symbols": ["O", "O", "O", "O", "O", "O", "O", "O", "O", "O", "O", "O", "O", "O", "O", "O", "O", "O", "O", "O", "O", "O", "O", "O", "O", "O", "O", "O", "O", "O", "O", "O", "O", "Sn", "Sn", "Sn", "Sn", "Sn", "Sn", "Sn", "Sn", "Sn", "Sn", "Sn", "Ba", "Ba", "Ba", "Ca", "Ca", "Ca", "Ba", "Ba", "Ca", "Ca", "Ca", "O", "O", "O", "O", "O", "O", "O", "O", "O", "O", "O", "O", "O", "O", "O", "O", "O", "O", "O", "O", "O", "O", "O", "O", "O", "O", "O", "O", "O", "O", "O", "O", "O", "O", "O", "O", "O", "O", "O", "Sn", "Sn", "Sn", "Sn", "Sn", "Sn", "Sn", "Sn", "Sn", "Sn", "Sn", "Sn", "Sn", "Sr", "Sr", "Sr", "Pb", "Pb", "Pb", "Sr", "Sr", "Sr", "Sr", "Pb", "Pb", "Pb"], "cell": [[5.741, 0.0, 0.0], [0.0, 5.741, 0.0], [0.0, 0.0, 48.713325]], "positions": [[1.201888, 1.668596, 48.344999], [1.201888, 1.668596, 7.754442], [1.201888, 1.668596, 15.87721], [4.144784, 1.274314, 8.121905], [4.144784, 1.274314, 16.244673], [1.596216, 4.466686, 0.000863], [1.596216, 4.466686, 8.123631], [1.596216, 4.466686, 16.246399], [4.539112, 4.072404, 8.491094], [4.539112, 4.072404, 16.613862], [0.176606, 0.375117, 2.030692], [0.176606, 0.375117, 10.15346], [0.176606, 0.375117, 18.276228], [2.49627, 2.6928, 2.030692], [2.49627, 2.6928, 10.15346], [2.49627, 2.6928, 18.276228], [1.201888, 1.668596, 4.42971], [1.201888, 1.668596, 12.552478], [1.201888, 1.668596, 20.675246], [4.144784, 1.274314, 4.062247], [4.144784, 1.274314, 12.185015], [4.144784, 1.274314, 20.307783], [1.596216, 4.466686, 4.060521], [1.596216, 4.466686, 12.183289], [1.596216, 4.466686, 20.306057], [4.539112, 4.072404, 3.693058], [4.539112, 4.072404, 11.815826], [4.539112, 4.072404, 19.938594], [5.564394, 5.365883, 6.092076], [5.564394, 5.365883, 14.214844], [3.24473, 3.0482, 6.092076], [3.24473, 3.0482, 14.214844], [3.24473, 3.0482, 22.337612], [0.0, 0.0, 0.0], [0.0, 0.0, 8.122768], [0.0, 0.0, 16.245536], [2.8705, 2.8705, 8.122768], [2.8705, 2.8705, 16.245536], [0.0, 0.0, 4.061384], [0.0, 0.0, 12.184152], [0.0, 0.0, 20.30692], [2.8705, 2.8705, 4.061384], [2.8705, 2.8705, 12.184152], [2.8705, 2.8705, 20.30692], [2.925524, 5.686265, 2.030692], [2.925524, 5.686265, 10.15346], [2.925524, 5.686265, 18.276228], [0.084283, 2.787007, 2.030692], [0.084283, 2.787007, 10.15346], [0.084283, 2.787007, 18.276228], [2.815476, 0.054735, 6.092076], [2.815476, 0.054735, 14.214844], [5.656717, 2.953993, 6.092076], [5.656717, 2.953993, 14.214844], [5.656717, 2.953993, 22.337612], [1.287262, 1.582371, 24.051421], [1.287262, 1.582371, 32.167025], [1.287262, 1.582371, 40.282629], [4.112065, 1.24575, 24.620037], [4.112065, 1.24575, 32.735641], [4.112065, 1.24575, 40.851245], [4.112065, 1.24575, 0.253524], [1.628935, 4.49525, 24.112989], [1.628935, 4.49525, 32.228593], [1.628935, 4.49525, 40.344197], [4.453738, 4.158629, 24.681605], [4.453738, 4.158629, 32.797209], [4.453738, 4.158629, 40.912813], [4.453738, 4.158629, 0.315092], [0.378753, 0.066716, 26.395414], [0.378753, 0.066716, 34.511018], [0.378753, 0.066716, 42.626622], [2.495457, 2.912011, 26.395414], [2.495457, 2.912011, 34.511018], [2.495457, 2.912011, 42.626622], [1.287262, 1.582371, 28.739407], [1.287262, 1.582371, 36.855011], [1.287262, 1.582371, 44.970615], [4.112065, 1.24575, 28.170791], [4.112065, 1.24575, 36.286395], [4.112065, 1.24575, 44.401999], [1.628935, 4.49525, 28.677839], [1.628935, 4.49525, 36.793443], [1.628935, 4.49525, 44.909047], [4.453738, 4.158629, 28.109223], [4.453738, 4.158629, 36.224827], [4.453738, 4.158629, 44.340431], [5.362247, 5.674284, 22.337612], [5.362247, 5.674284, 30.453216], [5.362247, 5.674284, 38.56882], [5.362247, 5.674284, 46.684424], [3.245543, 2.828989, 30.453216], [3.245543, 2.828989, 38.56882], [3.245543, 2.828989, 46.684424], [0.0, 0.0, 24.366513], [0.0, 0.0, 32.482117], [0.0, 0.0, 40.597721], [2.8705, 2.8705, 24.366513], [2.8705, 2.8705, 32.482117], [2.8705, 2.8705, 40.597721], [2.8705, 2.8705, 0.0], [0.0, 0.0, 28.424315], [0.0, 0.0, 36.539919], [0.0, 0.0, 44.655523], [2.8705, 2.8705, 28.424315], [2.8705, 2.8705, 36.539919], [2.8705, 2.8705, 44.655523], [2.8963, 5.610401, 26.395414], [2.8963, 5.610401, 34.511018], [2.8963, 5.610401, 42.626622], [5.69795, 2.775096, 26.395414], [5.69795, 2.775096, 34.511018], [5.69795, 2.775096, 42.626622], [2.8447, 0.130599, 22.337612], [2.8447, 0.130599, 30.453216], [2.8447, 0.130599, 38.56882], [2.8447, 0.130599, 46.684424], [0.04305, 2.965904, 30.453216], [0.04305, 2.965904, 38.56882], [0.04305, 2.965904, 46.684424]]}, "structure_after_relaxing_A": {"symbols": ["O", "O", "O", "O", "O", "O", "O", "O", "O", "O", "O", "O", "O", "O", "O", "O", "O", "O", "O", "O", "O", "O", "O", "O", "O", "O", "O", "O", "O", "O", "O", "O", "O", "Sn", "Sn", "Sn", "Sn", "Sn", "Sn", "Sn", "Sn", "Sn", "Sn", "Sn", "Ba", "Ba", "Ba", "Ca", "Ca", "Ca", "Ba", "Ba", "Ca", "Ca", "Ca", "O", "O", "O", "O", "O", "O", "O", "O", "O", "O", "O", "O", "O", "O", "O", "O", "O", "O", "O", "O", "O", "O", "O", "O", "O", "O", "O", "O", "O", "O", "O", "O", "O", "O", "O", "O", "O", "O", "O", "Sn", "Sn", "Sn", "Sn", "Sn", "Sn", "Sn", "Sn", "Sn", "Sn", "Sn", "Sn", "Sn", "Sr", "Sr", "Sr", "Pb", "Pb", "Pb", "Sr", "Sr", "Sr", "Sr", "Pb", "Pb", "Pb"], "cell": [[5.741, 0.0, 0.0], [0.0, 5.741, 0.0], [0.0, 0.0, 48.713325]], "positions": [[1.298819, 1.573175, 48.422486], [1.201888, 1.668596, 7.754442], [1.188151, 1.665034, 15.893759], [4.144784, 1.274314, 8.121905], [4.141868, 1.27224, 16.314647], [1.666109, 4.498018, -0.200004], [1.596216, 4.466686, 8.123631], [1.596582, 4.464151, 16.202476], [4.539112, 4.072404, 8.491094], [4.532743, 4.061024, 16.60792], [0.213682, 0.297163, 2.039198], [0.176606, 0.375117, 10.15346], [0.227108, 0.313904, 18.290178], [2.442898, 2.765668, 2.031297], [2.49627, 2.6928, 10.15346], [2.445787, 2.763164, 18.301207], [1.182281, 1.664362, 4.414804], [1.201888, 1.668596, 12.552478], [1.23238, 1.655878, 20.701719], [4.142616, 1.276549, 3.985951], [4.144784, 1.274314, 12.185015], [4.110116, 1.218865, 20.227401], [1.58841, 4.459213, 4.13018], [1.596216, 4.466686, 12.183289], [1.660857, 4.501838, 20.569445], [4.52776, 4.059573, 3.71714], [4.539112, 4.072404, 11.815826], [4.610313, 4.023588, 19.931067], [5.540874, 5.380893, 6.096436], [5.564394, 5.365883, 14.214844], [3.25203, 3.020495, 6.091285], [3.24473, 3.0482, 14.214844], [3.378137, 2.900035, 22.335942], [0.009491, -0.024636, -0.002294], [0.0, 0.0, 8.122768], [-0.00296, -0.019403, 16.254164], [2.8705, 2.8705, 8.122768], [2.855687, 2.866736, 16.256994], [-0.009879, -0.022213, 4.064256], [0.0, 0.0, 12.184152], [0.012172, 0.006657, 20.336565], [2.85373, 2.867369, 4.061734], [2.8705, 2.8705, 12.184152], [2.903681, 2.868699, 20.336383], [2.900501, 5.663289, 2.007904], [2.925524, 5.686265, 10.15346], [2.912264, 5.652277, 18.31088], [0.028142, 2.698726, 2.106262], [0.084283, 2.787007, 10.15346], [0.036324, 2.718853, 18.239999], [2.817846, 0.060823, 6.089163], [2.815476, 0.054735, 14.214844], [5.662779, 2.964907, 6.095259], [5.656717, 2.953993, 14.214844], [5.775815, 3.082443, 22.280524], [1.19674, 1.66877, 23.914858], [1.287262, 1.582371, 32.167025], [1.282789, 1.585998, 40.278626], [4.052154, 1.195861, 24.5556], [4.112065, 1.24575, 32.735641], [4.108089, 1.236925, 40.842932], [4.145957, 1.245061, 0.089078], [1.632562, 4.506942, 24.081455], [1.628935, 4.49525, 32.228593], [1.636243, 4.498301, 40.358425], [4.488937, 4.12456, 24.672071], [4.453738, 4.158629, 32.797209], [4.461476, 4.150068, 40.913078], [4.579986, 4.038885, 0.409093], [0.384644, 0.081121, 26.362715], [0.378753, 0.066716, 34.511018], [0.369861, 0.088969, 42.624492], [2.495609, 2.894803, 26.363541], [2.495457, 2.912011, 34.511018], [2.504282, 2.877399, 42.625722], [1.28907, 1.581418, 28.736558], [1.287262, 1.582371, 36.855011], [1.293733, 1.569553, 44.985482], [4.103376, 1.233134, 28.164442], [4.112065, 1.24575, 36.286395], [4.109461, 1.231792, 44.456477], [1.634848, 4.497135, 28.644259], [1.628935, 4.49525, 36.793443], [1.64282, 4.500463, 44.860102], [4.460239, 4.154527, 28.086165], [4.453738, 4.158629, 36.224827], [4.455649, 4.152015, 44.321528], [5.365233, 5.463749, 22.328161], [5.369541, 5.668124, 30.443576], [5.362247, 5.674284, 38.56882], [5.392314, 5.578938, 46.688228], [3.243294, 2.836282, 30.443706], [3.245543, 2.828989, 38.56882], [3.232276, 2.917256, 46.686357], [0.000514, 0.015331, 24.332473], [0.0, 0.0, 32.482117], [6.5e-05, -0.001608, 40.596388], [2.862794, 2.874406, 24.3251], [2.8705, 2.8705, 32.482117], [2.873933, 2.866677, 40.5973], [2.898049, 2.861253, 0.004982], [0.003156, 0.004967, 28.405401], [0.0, 0.0, 36.539919], [0.006072, -0.015184, 44.653771], [2.872066, 2.863588, 28.4057], [2.8705, 2.8705, 36.539919], [2.869623, 2.868566, 44.655619], [2.907852, 5.588098, 26.382216], [2.8963, 5.610401, 34.511018], [2.898679, 5.61037, 42.632369], [5.703678, 2.798628, 26.354368], [5.69795, 2.775096, 34.511018], [5.709467, 2.766224, 42.625166], [2.8559, 0.158266, 22.356076], [2.843946, 0.126695, 30.442711], [2.8447, 0.130599, 38.56882], [2.84822, 0.119093, 46.656517], [0.04214, 2.967081, 30.44488], [0.04305, 2.965904, 38.56882], [0.019972, 2.940653, 46.724059]]}}, "run_times": ["r²SCAN relaxation of a strained layer in the DFT code, 4 runs (20 atoms): 51 to 153 s each on 16 vCPUs (AMD EPYC, Intel Xeon).", "r²SCAN bands and permittivity of a strained layer in the DFT code, 2 runs (20 atoms): 110 to 144 s each on 16 vCPUs (Intel Xeon).", "r²SCAN, HSE06, dielectric-dependent hybrid and spin–orbit levels of a strained layer in the DFT code, 2 runs (20 atoms): 219 to 232 s each on 16 vCPUs (Intel Xeon).", "r²SCAN relaxation of the superlattice (120 atoms): 170 s on 16 vCPUs (AMD EPYC)."]}